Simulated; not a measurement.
{"formula": "Mg2CuGa", "space_group": "P2_1/m", "property": "plasma frequency and Fermi velocity", "method": {"name": "r²SCAN", "program": "The DFT code and BoltzTraP2 26.3.1", "known_error": "In our tests on 28 metals, its plasma frequencies missed the measured ones by 13% in the median and were mostly too high, most of all in the magnets Fe and FeSn, at 1.7 and 2.6 times the measured."}, "notes": ["BoltzTraP2 interpolated the bands from 1133 irreducible k-points. The sums over the Fermi surface are at 300 K, without spin–orbit coupling. The plasma frequency is Drude's, unscreened. All electrons are taken to have one mean free path λ, which isn't calculated. Correlations that make electrons heavier are left out."], "structure": {"cell": {"a": 5.375, "b": 4.232, "c": 6.406, "beta": 108.75}, "sites": [["Mg", "2e", 0.1387, 0.25, 0.411], ["Mg", "2e", 0.2251, 0.25, 0.9259], ["Cu", "2e", 0.6124, 0.25, 0.3279], ["Ga", "2e", 0.6445, 0.25, 0.7504]], "relaxed_in": "r²SCAN", "starting_structure": "a calculated one from the Alexandria database"}, "values": {"plasma_frequency_eV": 6.27, "rms_fermi_velocity_1e5_m_per_s": 9.45, "resistivity_times_mean_free_path_1e-16_ohm_m2": 12.5, "lowest_plasma_frequency_eV": 5.3, "highest_plasma_frequency_eV": 7.28, "resistivity_times_mean_free_path_along_best_axis_1e-16_ohm_m2": 9.52, "resistivity_times_mean_free_path_along_worst_axis_1e-16_ohm_m2": 16.5}, "ground_state": {"method": "r²SCAN", "program": "dft", "energy_above_hull_meV_per_atom": 45, "magnetic_order": "none"}, "notes_on_the_results": {"notes": ["The plasma frequency is 7.28 eV along b, 6.09 at 4° from c and 5.30 at 4° from the normal to the bc plane, with a root mean square of 6.27. On their own k-mesh, these sums have 0.29 states per eV and atom at the Fermi level.", "The resistivity times λ is 9.52 × 10⁻¹⁶ Ω m² along b, 13.3 at 8° from c and 16.5 at 8° from the normal to the bc plane, with a harmonic mean of 12.5."]}, "run_times": {"this_property": ["r²SCAN single point with band energies, 5 runs (8 atoms, 336 k-points): from 10 s (bands at 158 k-points) to 18 s (bands at 1,133 k-points) on 16 vCPUs (AMD EPYC), summing to 65 s.", "BoltzTraP2, band interpolation and Boltzmann transport, 3 runs (8 atoms, 5 bands): from 11 s (158 irreducible k-points) to 13 s (1,133 irreducible k-points) on 4 vCPUs (AMD EPYC), summing to 35 s.", "Together these used 20 vCPU-minutes."]}}